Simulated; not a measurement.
{"formula": "LuMn6Sn6", "space_group": "P6/mmm", "property": "magnetic moments under pressure", "method": {"name": "r²SCAN, from cells of slightly less and more volume with the shape and atoms relaxed, at 0 K", "program": "dft", "known_error": "In our tests of r²SCAN on three strongly magnetic metals, the net moment's fall with pressure was within 12% of the measured one in two of them, but three times too small in YFe₂, and in 29 crystals whose d ln m/d ln V was 1 or more, another meta-GGA found no magnetic order in half, and typically differed by a factor of two in the rest."}, "notes": ["r²SCAN can give V, Cr or Mn moments that are too large, or that the real metal lacks, and may then make it far too soft. In one test, on ten metals in which a third or more of the atoms were of those elements and had at least 1 μB, three bulk moduli were 24 to 43% below the measured ones, and the rest within 18%.", "The values leave out spin–orbit coupling.", "The remaining notes are on the crystal's structure and ground state.", "r²SCAN puts grey tin, the reference for Sn, about 0.1 eV per atom too far below white tin, the metal (against the real difference in Mehl et al., arXiv:2010.07168). So a metal's formation energy can be about 0.1 eV too high for each Sn atom, as our fit to measured intermetallics also finds, with a wide scatter. That changes its energy above the hull only where elemental Sn is a competing phase.", "r²SCAN can give a metal moments that are too large, or that the real one lacks, and can choose the wrong order.", "r²SCAN's large moments on Mn made several metals' volumes over 5% too large in our tests."], "caution": "The crystal's structure or ground state is in some doubt; see the notes after the results.", "structure": {"cell": {"a": 5.612, "c": 9.073}, "sites": [["Lu", "1a", 0, 0, 0], ["Mn", "6i", 0.5, 0, 0.2467], ["Sn", "2c", "1/3", "2/3", 0], ["Sn", "2d", "1/3", "2/3", 0.5], ["Sn", "2e", 0, 0, 0.3365]], "relaxed_in": "r²SCAN", "starting_structure": "a calculated one from the Materials Project"}, "values": {"log_moment_slope_with_log_volume": 0.93, "hydrostatic_bulk_modulus_GPa": 64.0}, "ground_state": {"method": "r²SCAN", "program": "dft", "energy_above_hull_meV_per_atom": 1, "magnetic_order": "antiferromagnetic"}, "notes_on_the_results": {"notes": ["With 2% less and more volume (steps of 0.02 in ln V), and the shape and atoms relaxed, in the same magnetic order, the pressure changes by +1.34 and −1.22 GPa, which is a bulk modulus of 64.0 GPa. Each 1% of volume changes a by 0.39% and c by 0.22%.", "The integral of the spin density's size, which is 1.82 μB per atom, changes by −1.92% when squeezed and by +1.82% when stretched, so d ln m/d ln V is 0.93.", "The remaining notes are on the crystal's structure and ground state.", "In its magnetic order, a distortion strains the crystal by up to 0.6% and shifts atoms by up to 0.03 Å, which is averaged out in the structure that is given."]}, "run_times": {"this_property": ["r²SCAN relaxation in a fixed cell, 7 runs (26 atoms, 200 k-points, spin-polarised): from 90 s (3 steps) to 2.5 min (4 steps) on 16 vCPUs (AMD EPYC), summing to 15 min."]}}